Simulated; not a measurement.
{"film": "amorphous HfSiO₄", "gas": "H₂S", "bond": "Hf–O", "reaction": "Hf–O + H₂S → Hf–SH + H–O", "method": "Plane-wave PAW DFT in VASP 6.6.1, at Γ, in fixed periodic cells with one molecule and no spin. The learned potential PET-MAD, with D3(BJ), proposed paths from each bond's roomiest sides, chose the bonds that DFT repeats, and chose the optimiser's steps. r²SCAN+rVV10 converged every minimum and saddle on its own forces at 400 eV, and relaxed down both sides of each saddle. Vibrations, and the energies that an outcome or a doubt quotes, are also at those settings. The other energies are single points at those structures, at 600 eV and with harder PAW datasets for most non-metals, in r²SCAN+rVV10, r²SCAN, rev-vdW-DF2 and PBE0-D3(BJ), of which the last three may prefer other structures. The top and the products were also tried as a triplet and with opposed spins, in r²SCAN+rVV10.", "cells": "The film is modelled by 6 periodic cells, with no surface, which were chosen from 8 for a low energy, a wide gap and few dangling bonds. First the learned potential PET-MAD-S 1.6 quenched them from the melt at a median of about 70 K/ps, with springs to keep hot anions from pairing. r²SCAN, in an earlier build of our DFT code, then aged each by keeping whichever of over 100 local disturbances lowered it, and r²SCAN+rVV10 relaxed it to zero stress. This record uses 3 of them, with their atoms relaxed again in VASP.", "atoms_in_a_cell": {"Hf": 18, "O": 72, "Si": 18}, "check_against_measurements": "These reactions missed our check against the literature, which is thin, and covers only H₂O and H₂ at Si–O, Ge–O, Si–Si and Si–N. With zero-point energies, r²SCAN+rVV10's lowest energies of reaction were 0.5 to 1.6 eV under four measured enthalpies, in silica, a sodium silicate and amorphous silicon, with one sign right. That mean error of 1.1 eV, or 530% of their size, misses both our first mark of 35% and the looser 0.3 eV that replaced it. Looking afterwards, we found each measured value between our lowest and typical ones, so these quickly made cells' most strained bonds are probably weaker than those that such measurements see. Only two of three measured orders were right, as H₂ came out harder to free from silicon than from its nitride. Two barriers met their mark of 25% on average, which says little: H₂'s release from silicon was 36% too high, and SiO₂'s typical barrier for H₂O matched a value that a model only extrapolates from the growth of cracks.", "known_errors": "In 14 such reactions of small molecules, all four functionals put the top too low against CCSD(T), by 0.16 to 0.23 eV on average (12 to 18%). So their agreement doesn't bound the error, and a rate may be 10³ to 10⁴ times too high at 25 °C, though tunnelling would raise the true one. Their energies of reaction were 0.03 to 0.05 eV off (4 to 8%). At 26 bonds in films, none of them a sulphide or selenide, our second DFT code agreed in r²SCAN+rVV10 to about 0.01 eV (1 to 2%). So did a 2×2×2 mesh, but for In₂O₃ and silicon's Si–Si, where it was 0.05 to 0.08 eV higher (3 to 13%). The search can miss the molecule's lowest pose near a bond, which leaves a barrier too low. The rest is by the learned potential. In a cell twice as wide, tops moved by 0.05 eV on average (3%) and products by 0.08 eV (13%), mostly down. The choice of random bonds leaves a typical value unsure by about 0.2 eV (11% of a top, and 27% of an energy of reaction), and a lowest value depends on these cells' few most strained bonds. The search is less sure in a film with a metal. In three of six such cases, twice the effort found a top or products 0.3 to 0.4 eV lower (about half the lowest values' mean size). It moved medians by up to 0.4 eV (45% of their mean size) for H₂O, and by up to 1.9 eV (160%) for HBr in Al₂O₃, so a large molecule's typical values in a dense film mean little.", "definitions": "The molecule H–Y splits across one of the film's bonds M–X, to give M–Y and X–H. Here M is Hf, X is O, and Y is the molecule's S. At a metal, Y usually ends among several cations, of which M is only one and needn't be the nearest, so a film's different bonds can give much the same products. Energies over the free gas include the strain of making room in a cell of fixed volume, which a surface would spare, and which can outweigh the bonds' own energies in a dense film or for a large molecule. The molecule reacts alone, inside the film. A second molecule, a surface, a charge or a radical can lower the barrier greatly. Other reactions, as where H goes to an atom that isn't bonded to M, weren't searched, and may be easier or end lower. These products too may lie lower once they have moved further apart. The top is the path's highest saddle, and the barrier counts from the lowest minimum found before it, which is usually the intact molecule near the bond or bound to M. Its way through the film to that minimum isn't included, and may be the slower step. The potential also proposed other forms of the molecule and of the products near the path's two ends, and the ways between those and the path weren't followed. The energy of reaction is that of the products' lowest form found. Where the film relaxed lower once the gas was taken away, energies count from that. Rates are for one bond, by harmonic transition-state theory, with no tunnelling or back reaction. Only the molecule, M, X and X's own H vibrate, none more softly than 60 cm⁻¹. A prefactor goes with the barrier as given, and so holds the zero-point term. The rate at 1 bar is the rate once there times the chance that a molecule is there, in equilibrium with an ideal gas, and free energies have each gas at 1 bar. The film needn't last at these temperatures.", "search": "The cells have 328 such bonds. The potential searched 24 at random, and 24 more whose tops or products were their cell's lowest in a quicker look at the rest. At the random ones it found a saddle at 12, products that didn't last at 5, no path at 3, other bonds reacting too or instead at 2 and the molecule splitting at another bond first at 2. Those counts aren't DFT's. At each bond with a barrier the potential then tried eight more poses of the intact molecule, and any in which the film had moved far or settled was passed over. DFT relaxed the lowest if it looked likely to add at least 0.08 eV and a tenth to the barrier, beyond any lasting change of the film at the path's start. ", "summary_eV": {"the lowest top over the free gas": {"r²SCAN+rVV10": -0.35, "r²SCAN": 0.06, "rev-vdW-DF2": -0.13, "PBE0-D3(BJ)": -0.37, "note": "M and X stay bonded. The path's own end is only 0.15 eV under its top, so the way on to the products' lowest form may pass higher."}, "the barrier at the bond with the lowest top": {"r²SCAN+rVV10": 0.72, "r²SCAN": 0.72, "rev-vdW-DF2": 0.72, "PBE0-D3(BJ)": 0.74, "note": "M and X stay bonded. The path's own end is only 0.15 eV under its top, so the way on to the products' lowest form may pass higher."}, "the lowest energy of reaction": {"r²SCAN+rVV10": -1.15, "r²SCAN": -0.73, "rev-vdW-DF2": -0.87, "PBE0-D3(BJ)": -1.23, "note": "M and X stay bonded."}, "a typical top over the free gas": {"r²SCAN+rVV10": 1.55, "r²SCAN": 1.98, "rev-vdW-DF2": 1.67, "PBE0-D3(BJ)": 1.49, "note": "It's over 3 bonds. The potential found a path of this reaction's own at only 12 of 24 random bonds. M and X stay bonded at 3 of them. A doubt at one of them: With the gas taken from the path's start, the film relaxes to a form 0.23 eV over its first, so energies over the bare film may be too high by as much, and the barrier off by as much."}, "a typical barrier": {"note": "None is given at a metal, where it would mostly measure dragging a bound molecule from another cation to a crowded bond."}, "a typical energy of reaction": {"r²SCAN+rVV10": 0.78, "r²SCAN": 1.21, "rev-vdW-DF2": 0.93, "PBE0-D3(BJ)": 0.64, "note": "It's over 3 bonds. The potential found a path of this reaction's own at only 12 of 24 random bonds. M and X stay bonded at 3 of them. A doubt at one of them: With the gas taken from the path's start, the film relaxes to a form 0.23 eV over its first, so energies over the bare film may be too high by as much, and the barrier off by as much."}}, "methods_agree_on": {"the sign of the lowest energy of reaction": true, "the sign of a typical energy of reaction": true, "the order of the bonds' tops": true, "the order of their energies of reaction": true}, "bonds": [{"cell": 1, "atoms_M_and_X": [3, 48], "chosen_for": "being typical", "outcome": "The path has one saddle. The barrier counts from another minimum of the molecule's, which lies 0.07 eV under the path's start. M and X stay bonded in the products.", "over_the_free_gas_and_the_bare_film_eV": {"before the top": {"r²SCAN+rVV10": 1.1, "r²SCAN": 1.52, "rev-vdW-DF2": 1.21, "PBE0-D3(BJ)": 1.02}, "top": {"r²SCAN+rVV10": 1.77, "r²SCAN": 2.2, "rev-vdW-DF2": 1.88, "PBE0-D3(BJ)": 1.69}, "products": {"r²SCAN+rVV10": 0.78, "r²SCAN": 1.21, "rev-vdW-DF2": 0.93, "PBE0-D3(BJ)": 0.62}}, "barrier_eV": {"r²SCAN+rVV10": 0.67, "r²SCAN": 0.68, "rev-vdW-DF2": 0.67, "PBE0-D3(BJ)": 0.68}, "r²SCAN+rVV10": {"zero-point_energies_to_add_eV": {"before the top": 0.13, "top": 0.04, "products": 0.2}, "top's_imaginary_wavenumber_with_the_rest_of_the_film_held_per_cm": 917, "bare_film": {"M's_neighbours_Å": "O 2.05, O 2.07, O 2.10, O 2.11, O 2.11, O 2.21", "X's_neighbours_Å": "Si 1.71, Hf 2.07, Hf 2.14", "angles_at_X_from_M_degrees": [100, 141], "distances_Å": {"M–X": 2.07}, "Bader_charges": {"M": 2.69, "X": -1.43}, "gap_at_Γ_eV": {"r²SCAN+rVV10": 4.64, "PBE0-D3(BJ)": 6.57}}, "before the top": {"distances_Å": {"M–X": 2.06, "M–Y": 2.62, "Y–H": 1.34, "X–H": 3.88}, "Bader_charges": {"M": 2.65, "X": -1.44, "Y": 0.01, "H": 0.05}, "Y's_neighbours_Å": "H 1.33, H 1.34, Hf 2.62, Hf 3.21", "gap_at_Γ_eV": {"r²SCAN+rVV10": 4.42, "PBE0-D3(BJ)": 6.17}}, "top": {"distances_Å": {"M–X": 2.17, "M–Y": 2.67, "Y–H": 1.66, "X–H": 1.23}, "Bader_charges": {"M": 2.63, "X": -1.39, "Y": -0.36, "H": 0.45}, "gap_at_Γ_eV": {"r²SCAN+rVV10": 3.4, "PBE0-D3(BJ)": 5.06}}, "products": {"distances_Å": {"M–X": 2.21, "M–Y": 2.52, "Y–H": 2.87, "X–H": 0.98}, "Bader_charges": {"M": 2.61, "X": -1.39, "Y": -0.54, "H": 0.65}, "Y's_neighbours_Å": "H 1.34, Hf 2.52, Hf 2.69, Hf 2.69", "other_bonds_changed": {"made": {"Hf–S(Y)": 2}}, "gap_at_Γ_eV": {"r²SCAN+rVV10": 4.33, "PBE0-D3(BJ)": 6.08}}, "atoms_about_M_at_the_top_Å": "Hf(M) 0.00 0.00 0.00; O 1.10 -1.75 -0.11; O -0.70 -0.40 1.92; O -1.39 -1.49 -0.69; O 1.53 0.59 -1.40; O(X) -0.06 2.17 -0.14; O 1.72 0.92 1.04; H(H) -0.65 1.87 -1.17; S(Y) -1.02 0.75 -2.35; O -2.83 0.73 -0.11; H 0.06 1.10 -3.04; Hf 2.14 2.45 -0.48; O -1.51 2.43 1.80; Si -0.40 3.42 1.09; O 1.14 3.44 -2.07; O 1.30 3.96 0.72; O -0.87 4.60 0.01; O 0.24 -0.46 -4.69; O -3.42 2.43 -2.17; O -1.20 3.40 -3.20", "rates": {"25 °C": {"log10_prefactor_per_s": 14.1, "log10_rate_once_there_per_s": 2.7, "log10_rate_at_1_bar_per_s": -26.3, "its_range_over_the_methods": [-33.6, -25.0], "free_energy_of_reaction_eV": 1.48}, "400 °C": {"log10_prefactor_per_s": 13.4, "log10_rate_once_there_per_s": 8.3, "log10_rate_at_1_bar_per_s": -9.4, "its_range_over_the_methods": [-12.6, -8.8], "free_energy_of_reaction_eV": 2.17}, "900 °C": {"log10_prefactor_per_s": 13.2, "log10_rate_once_there_per_s": 10.3, "log10_rate_at_1_bar_per_s": -3.4, "its_range_over_the_methods": [-5.2, -3.1], "free_energy_of_reaction_eV": 3.05}}}}, {"cell": 2, "atoms_M_and_X": [3, 76], "chosen_for": "being typical", "outcome": "The path has one saddle. M and X stay bonded in the products.", "over_the_free_gas_and_the_bare_film_eV": {"before the top": {"r²SCAN+rVV10": 0.78, "r²SCAN": 1.19, "rev-vdW-DF2": 0.94, "PBE0-D3(BJ)": 0.72}, "top": {"r²SCAN+rVV10": 1.46, "r²SCAN": 1.88, "rev-vdW-DF2": 1.61, "PBE0-D3(BJ)": 1.42}, "products": {"r²SCAN+rVV10": 0.91, "r²SCAN": 1.33, "rev-vdW-DF2": 1.05, "PBE0-D3(BJ)": 0.8}}, "barrier_eV": {"r²SCAN+rVV10": 0.68, "r²SCAN": 0.69, "rev-vdW-DF2": 0.67, "PBE0-D3(BJ)": 0.7}, "r²SCAN+rVV10": {"zero-point_energies_to_add_eV": {"before the top": 0.13, "top": 0.02, "products": 0.18}, "top's_imaginary_wavenumber_with_the_rest_of_the_film_held_per_cm": 621, "bare_film": {"M's_neighbours_Å": "O 1.95, O 2.04, O 2.06, O 2.07, O 2.36, O 2.37", "X's_neighbours_Å": "Hf 2.01, Hf 2.06, Hf 2.16", "angles_at_X_from_M_degrees": [111, 115], "distances_Å": {"M–X": 2.06}, "Bader_charges": {"M": 2.65, "X": -1.28}, "gap_at_Γ_eV": {"r²SCAN+rVV10": 4.76, "PBE0-D3(BJ)": 6.71}}, "before the top": {"distances_Å": {"M–X": 2.04, "M–Y": 3.08, "Y–H": 1.36, "X–H": 2.65}, "Bader_charges": {"M": 2.66, "X": -1.27, "Y": -0.1, "H": 0.13}, "Y's_neighbours_Å": "H 1.33, H 1.36, Hf 2.72, Hf 3.08", "other_bonds_changed": {"made": {"Hf–S(Y)": 1}}, "gap_at_Γ_eV": {"r²SCAN+rVV10": 4.19, "PBE0-D3(BJ)": 5.96}}, "top": {"distances_Å": {"M–X": 2.14, "M–Y": 3.2, "Y–H": 1.66, "X–H": 1.18}, "Bader_charges": {"M": 2.66, "X": -1.29, "Y": -0.45, "H": 0.47}, "other_bonds_changed": {"made": {"Hf–S(Y)": 1}}, "gap_at_Γ_eV": {"r²SCAN+rVV10": 3.71, "PBE0-D3(BJ)": 5.42}}, "products": {"distances_Å": {"M–X": 2.21, "M–Y": 2.75, "Y–H": 2.71, "X–H": 0.98}, "Bader_charges": {"M": 2.63, "X": -1.33, "Y": -0.59, "H": 0.66}, "Y's_neighbours_Å": "H 1.33, Hf 2.62, Hf 2.75", "other_bonds_changed": {"made": {"Hf–S(Y)": 1}}, "gap_at_Γ_eV": {"r²SCAN+rVV10": 3.61, "PBE0-D3(BJ)": 5.31}}, "atoms_about_M_at_the_top_Å": "Hf(M) 0.00 0.00 0.00; O -1.87 0.54 0.14; O 0.35 0.32 1.97; O -0.78 -1.87 -0.25; O(X) 0.26 1.60 -1.40; O 2.13 1.03 0.14; O 1.39 -1.45 -1.28; H(H) -0.23 2.34 -0.62; O 1.81 -1.69 1.49; Si 0.20 -2.62 -1.25; O -0.78 -0.22 -2.83; S(Y) -0.18 3.07 0.87; Hf 0.65 1.11 -3.32; Hf 2.05 3.02 -0.55; H -0.84 4.13 0.42; O -3.08 2.91 0.57; O 2.45 2.18 -2.94; O 0.03 2.64 3.70; O 1.00 4.28 -1.76; O -1.88 4.23 -1.51; O 2.65 3.98 1.00; O -0.88 5.22 2.78", "rates": {"25 °C": {"log10_prefactor_per_s": 14.5, "log10_rate_once_there_per_s": 2.9, "log10_rate_at_1_bar_per_s": -20.7, "its_range_over_the_methods": [-27.6, -19.9], "free_energy_of_reaction_eV": 1.59}, "400 °C": {"log10_prefactor_per_s": 13.7, "log10_rate_once_there_per_s": 8.6, "log10_rate_at_1_bar_per_s": -6.7, "its_range_over_the_methods": [-9.8, -6.4], "free_energy_of_reaction_eV": 2.25}, "900 °C": {"log10_prefactor_per_s": 13.5, "log10_rate_once_there_per_s": 10.6, "log10_rate_at_1_bar_per_s": -1.8, "its_range_over_the_methods": [-3.5, -1.6], "free_energy_of_reaction_eV": 3.09}}}}, {"cell": 2, "atoms_M_and_X": [13, 65], "chosen_for": "being typical", "outcome": "The path has one saddle. The barrier counts from another minimum of the molecule's, which lies 0.60 eV under the path's start. The molecule rests on another atom than M, and the barrier includes its move from there, where it may split more easily. M and X stay bonded in the products.", "over_the_free_gas_and_the_bare_film_eV": {"before the top": {"r²SCAN+rVV10": 0.5, "r²SCAN": 0.94, "rev-vdW-DF2": 0.55, "PBE0-D3(BJ)": 0.49}, "top": {"r²SCAN+rVV10": 1.41, "r²SCAN": 1.85, "rev-vdW-DF2": 1.52, "PBE0-D3(BJ)": 1.35}, "products": {"r²SCAN+rVV10": 0.64, "r²SCAN": 1.08, "rev-vdW-DF2": 0.82, "PBE0-D3(BJ)": 0.5}}, "barrier_eV": {"r²SCAN+rVV10": 0.9, "r²SCAN": 0.91, "rev-vdW-DF2": 0.96, "PBE0-D3(BJ)": 0.86}, "r²SCAN+rVV10": {"zero-point_energies_to_add_eV": {"before the top": 0.13, "top": 0.06, "products": 0.2}, "top's_imaginary_wavenumber_with_the_rest_of_the_film_held_per_cm": 434, "bare_film": {"M's_neighbours_Å": "O 1.95, O 1.99, O 2.02, O 2.16, O 2.19, O 2.46", "X's_neighbours_Å": "Hf 2.02, Hf 2.16, Hf 2.28", "angles_at_X_from_M_degrees": [113, 147], "distances_Å": {"M–X": 2.02}, "Bader_charges": {"M": 2.65, "X": -1.32}, "gap_at_Γ_eV": {"r²SCAN+rVV10": 4.76, "PBE0-D3(BJ)": 6.71}}, "before the top": {"distances_Å": {"M–X": 2.02, "M–Y": 4.39, "Y–H": 1.34, "X–H": 2.96}, "Bader_charges": {"M": 2.64, "X": -1.32, "Y": 0.06, "H": 0.02}, "Y's_neighbours_Å": "H 1.34, H 1.35, Hf 2.67", "other_bonds_changed": {"made": {"Hf–S(Y)": 1}}, "gap_at_Γ_eV": {"r²SCAN+rVV10": 4.63, "PBE0-D3(BJ)": 6.48}}, "top": {"distances_Å": {"M–X": 2.35, "M–Y": 2.73, "Y–H": 1.41, "X–H": 1.46}, "Bader_charges": {"M": 2.62, "X": -1.28, "Y": -0.26, "H": 0.26}, "other_bonds_changed": {"made": {"Hf–O": 1, "Hf–S(Y)": 1, "Hf(M)–O": 1}}, "gap_at_Γ_eV": {"r²SCAN+rVV10": 4.41, "PBE0-D3(BJ)": 6.23}}, "products": {"distances_Å": {"M–X": 2.5, "M–Y": 2.69, "Y–H": 2.63, "X–H": 0.98}, "Bader_charges": {"M": 2.61, "X": -1.31, "Y": -0.55, "H": 0.63}, "Y's_neighbours_Å": "H 1.33, Hf 2.68, Hf 2.69, Hf 2.88", "other_bonds_changed": {"made": {"Hf–O": 1, "Hf–S(Y)": 2, "Hf(M)–O": 1}}, "gap_at_Γ_eV": {"r²SCAN+rVV10": 3.86, "PBE0-D3(BJ)": 5.6}}, "atoms_about_M_at_the_top_Å": "Hf(M) 0.00 0.00 0.00; O 0.10 1.93 -0.40; O 1.59 -0.37 -1.13; O -1.18 0.50 1.71; O -2.19 0.43 -0.52; O -0.65 -0.39 -2.21; O(X) 0.96 -1.52 1.52; H(H) 1.24 -0.24 2.17; O -1.31 -2.08 0.55; S(Y) 1.94 0.89 1.71; H 1.58 1.82 2.59; Si -1.33 0.56 3.33; Hf 0.22 -3.42 1.60; O 0.11 0.49 4.02; O 2.11 3.52 0.51; O 2.16 -3.48 0.59; Hf 3.02 -2.06 2.23; O 1.80 -3.47 3.05; Hf 4.90 0.83 1.42; O 3.95 2.27 2.57; O 2.69 -1.43 4.29", "rates": {"25 °C": {"log10_prefactor_per_s": 13.9, "log10_rate_once_there_per_s": -1.4, "log10_rate_at_1_bar_per_s": -20.4, "its_range_over_the_methods": [-27.9, -19.4], "free_energy_of_reaction_eV": 1.34}, "400 °C": {"log10_prefactor_per_s": 13.4, "log10_rate_once_there_per_s": 6.6, "log10_rate_at_1_bar_per_s": -6.7, "its_range_over_the_methods": [-10.0, -6.3], "free_energy_of_reaction_eV": 2.01}, "900 °C": {"log10_prefactor_per_s": 13.2, "log10_rate_once_there_per_s": 9.3, "log10_rate_at_1_bar_per_s": -1.8, "its_range_over_the_methods": [-3.7, -1.6], "free_energy_of_reaction_eV": 2.87}}}, "doubts": ["Some of these results are doubtful; see the notes after them."], "notes_on_the_results": {"doubts": ["With the gas taken from the path's start, the film relaxes to a form 0.23 eV over its first, so energies over the bare film may be too high by as much, and the barrier off by as much."]}}, {"cell": 3, "atoms_M_and_X": [3, 40], "chosen_for": "low products", "outcome": "The path has one saddle. The barrier counts from another minimum of the molecule's, which lies 0.31 eV under the path's start. The molecule rests on another atom than M, and the barrier includes its move from there, where it may split more easily. M and X stay bonded in the products.", "over_the_free_gas_and_the_bare_film_eV": {"before the top": {"r²SCAN+rVV10": -1.07, "r²SCAN": -0.66, "rev-vdW-DF2": -0.85, "PBE0-D3(BJ)": -1.1}, "top": {"r²SCAN+rVV10": -0.16, "r²SCAN": 0.25, "rev-vdW-DF2": 0.07, "PBE0-D3(BJ)": -0.19}, "products": {"r²SCAN+rVV10": -1.15, "r²SCAN": -0.73, "rev-vdW-DF2": -0.87, "PBE0-D3(BJ)": -1.23}}, "barrier_eV": {"r²SCAN+rVV10": 0.91, "r²SCAN": 0.91, "rev-vdW-DF2": 0.93, "PBE0-D3(BJ)": 0.92}, "r²SCAN+rVV10": {"zero-point_energies_to_add_eV": {"before the top": 0.09, "top": 0.02, "products": 0.15}, "top's_imaginary_wavenumber_with_the_rest_of_the_film_held_per_cm": 988, "bare_film": {"M's_neighbours_Å": "O 1.97, O 2.04, O 2.07, O 2.08, O 2.13, O 2.20", "X's_neighbours_Å": "Hf 1.95, Hf 1.97", "angles_at_X_from_M_degrees": [107], "distances_Å": {"M–X": 1.97}, "Bader_charges": {"M": 2.64, "X": -1.21}, "gap_at_Γ_eV": {"r²SCAN+rVV10": 4.79, "PBE0-D3(BJ)": 6.72}}, "before the top": {"distances_Å": {"M–X": 1.96, "M–Y": 3.46, "Y–H": 1.35, "X–H": 4.17}, "Bader_charges": {"M": 2.64, "X": -1.2, "Y": -0.27, "H": 0.06}, "Y's_neighbours_Å": "H 1.35, H 1.41, Hf 2.72, Hf 3.15", "other_bonds_changed": {"made": {"Hf–S(Y)": 1}}, "gap_at_Γ_eV": {"r²SCAN+rVV10": 4.79, "PBE0-D3(BJ)": 6.63}}, "top": {"distances_Å": {"M–X": 2.04, "M–Y": 3.43, "Y–H": 1.63, "X–H": 1.28}, "Bader_charges": {"M": 2.65, "X": -1.21, "Y": -0.54, "H": 0.38}, "other_bonds_changed": {"made": {"Hf–S(Y)": 2}}, "gap_at_Γ_eV": {"r²SCAN+rVV10": 4.42, "PBE0-D3(BJ)": 6.13}}, "products": {"distances_Å": {"M–X": 2.12, "M–Y": 2.95, "Y–H": 4.07, "X–H": 0.97}, "Bader_charges": {"M": 2.66, "X": -1.32, "Y": -0.6, "H": 0.67}, "Y's_neighbours_Å": "H 1.35, Hf 2.59, Hf 2.95, Hf 2.99", "other_bonds_changed": {"made": {"Hf–S(Y)": 2}}, "gap_at_Γ_eV": {"r²SCAN+rVV10": 4.32, "PBE0-D3(BJ)": 6.01}}, "atoms_about_M_at_the_top_Å": "Hf(M) 0.00 0.00 0.00; O(X) -0.69 0.36 1.88; O -0.89 -1.52 -1.03; O -1.15 1.42 -0.94; O 1.29 1.59 -0.17; O 0.61 -1.70 1.11; O 1.70 -0.80 -1.02; H(H) 0.48 0.65 2.30; Hf -0.28 -1.32 2.96; S(Y) 1.97 0.19 2.81; O 0.06 2.75 3.17; H 1.86 0.96 3.92; O -2.08 -1.35 3.89", "rates": {"25 °C": {"log10_prefactor_per_s": 13.9, "log10_rate_once_there_per_s": -1.5, "log10_rate_at_1_bar_per_s": -1.5, "its_range_over_the_methods": [-1.8, -1.5], "free_energy_of_reaction_eV": -0.52}, "400 °C": {"log10_prefactor_per_s": 13.4, "log10_rate_once_there_per_s": 6.6, "log10_rate_at_1_bar_per_s": 5.3, "its_range_over_the_methods": [2.2, 5.4], "free_energy_of_reaction_eV": 0.1}, "900 °C": {"log10_prefactor_per_s": 13.3, "log10_rate_once_there_per_s": 9.4, "log10_rate_at_1_bar_per_s": 5.0, "its_range_over_the_methods": [3.3, 5.2], "free_energy_of_reaction_eV": 0.88}}}}, {"cell": 3, "atoms_M_and_X": [8, 74], "chosen_for": "a low top", "outcome": "The path has one saddle. The products' lowest form is 0.14 eV under the path's own end. The products' relaxation stopped short of convergence, with a largest force of 0.03 eV/Å. M and X stay bonded in the products.", "over_the_free_gas_and_the_bare_film_eV": {"before the top": {"r²SCAN+rVV10": -1.07, "r²SCAN": -0.66, "rev-vdW-DF2": -0.85, "PBE0-D3(BJ)": -1.1}, "top": {"r²SCAN+rVV10": -0.27, "r²SCAN": 0.15, "rev-vdW-DF2": -0.07, "PBE0-D3(BJ)": -0.27}, "products": {"r²SCAN+rVV10": -0.54, "r²SCAN": -0.13, "rev-vdW-DF2": -0.28, "PBE0-D3(BJ)": -0.6}}, "barrier_eV": {"r²SCAN+rVV10": 0.8, "r²SCAN": 0.81, "rev-vdW-DF2": 0.79, "PBE0-D3(BJ)": 0.84}, "r²SCAN+rVV10": {"zero-point_energies_to_add_eV": {"before the top": 0.1, "top": 0.01, "products": 0.19}, "top's_imaginary_wavenumber_with_the_rest_of_the_film_held_per_cm": 673, "bare_film": {"M's_neighbours_Å": "O 1.95, O 2.04, O 2.08, O 2.09, O 2.20, O 2.45", "X's_neighbours_Å": "Hf 2.06, Hf 2.09, Hf 2.13", "angles_at_X_from_M_degrees": [97, 151], "distances_Å": {"M–X": 2.09}, "Bader_charges": {"M": 2.58, "X": -1.31}, "gap_at_Γ_eV": {"r²SCAN+rVV10": 4.79, "PBE0-D3(BJ)": 6.72}}, "before the top": {"distances_Å": {"M–X": 2.09, "M–Y": 2.72, "Y–H": 1.35, "X–H": 3.21}, "Bader_charges": {"M": 2.55, "X": -1.3, "Y": -0.28, "H": 0.08}, "Y's_neighbours_Å": "H 1.35, H 1.41, Hf 2.72, Hf 3.14", "gap_at_Γ_eV": {"r²SCAN+rVV10": 4.8, "PBE0-D3(BJ)": 6.64}}, "top": {"distances_Å": {"M–X": 2.19, "M–Y": 2.76, "Y–H": 1.61, "X–H": 1.25}, "Bader_charges": {"M": 2.56, "X": -1.29, "Y": -0.45, "H": 0.4}, "other_bonds_changed": {"made": {"Hf–S(Y)": 1}}, "gap_at_Γ_eV": {"r²SCAN+rVV10": 4.51, "PBE0-D3(BJ)": 6.24}}, "products": {"distances_Å": {"M–X": 2.29, "M–Y": 2.7, "Y–H": 3.79, "X–H": 0.98}, "Bader_charges": {"M": 2.54, "X": -1.33, "Y": -0.57, "H": 0.64}, "Y's_neighbours_Å": "H 1.35, Hf 2.70, Hf 2.81, Hf 2.89", "other_bonds_changed": {"made": {"Hf–S(Y)": 2}, "parted": {"Hf–O": 1}}, "gap_at_Γ_eV": {"r²SCAN+rVV10": 4.6, "PBE0-D3(BJ)": 6.31}}, "atoms_about_M_at_the_top_Å": "Hf(M) 0.00 0.00 0.00; O -0.55 1.40 -1.24; O -1.77 -0.13 0.96; O -0.72 -1.88 -0.64; O(X) 1.16 -0.46 -1.80; O 0.60 0.17 2.17; H(H) 2.00 0.27 -1.23; O 1.31 -1.84 0.93; S(Y) 2.33 1.46 -0.20; Hf 0.31 1.23 -2.98; Hf 0.96 -3.17 -0.54; H 3.28 0.74 0.42; O 2.67 -2.54 -1.41; O -0.46 -0.44 -3.94; Hf 2.00 -1.65 -3.28; O 2.05 0.38 -4.02; Hf 3.55 3.13 -2.38", "rates": {"25 °C": {"log10_prefactor_per_s": 14.1, "log10_rate_once_there_per_s": 0.6, "log10_rate_at_1_bar_per_s": 0.6, "its_range_over_the_methods": [0.0, 0.8], "free_energy_of_reaction_eV": 0.15}, "400 °C": {"log10_prefactor_per_s": 13.6, "log10_rate_once_there_per_s": 7.6, "log10_rate_at_1_bar_per_s": 6.3, "its_range_over_the_methods": [3.2, 6.3], "free_energy_of_reaction_eV": 0.8}, "900 °C": {"log10_prefactor_per_s": 13.5, "log10_rate_once_there_per_s": 10.1, "log10_rate_at_1_bar_per_s": 5.8, "its_range_over_the_methods": [4.0, 5.8], "free_energy_of_reaction_eV": 1.64}}}, "doubts": ["Some of these results are doubtful; see the notes after them."], "notes_on_the_results": {"doubts": ["The path's own end is only 0.09 eV under its top, so the way on to the products' lowest form may pass higher."]}}, {"cell": 3, "atoms_M_and_X": [16, 32], "chosen_for": "a low top", "outcome": "The path has one saddle. The products' lowest form is 0.12 eV under the path's own end. M and X stay bonded in the products.", "over_the_free_gas_and_the_bare_film_eV": {"before the top": {"r²SCAN+rVV10": -1.07, "r²SCAN": -0.66, "rev-vdW-DF2": -0.85, "PBE0-D3(BJ)": -1.11}, "top": {"r²SCAN+rVV10": -0.35, "r²SCAN": 0.06, "rev-vdW-DF2": -0.13, "PBE0-D3(BJ)": -0.37}, "products": {"r²SCAN+rVV10": -0.65, "r²SCAN": -0.23, "rev-vdW-DF2": -0.39, "PBE0-D3(BJ)": -0.73}}, "barrier_eV": {"r²SCAN+rVV10": 0.72, "r²SCAN": 0.72, "rev-vdW-DF2": 0.72, "PBE0-D3(BJ)": 0.74}, "r²SCAN+rVV10": {"zero-point_energies_to_add_eV": {"before the top": 0.09, "top": 0.01, "products": 0.17}, "top's_imaginary_wavenumber_with_the_rest_of_the_film_held_per_cm": 423, "bare_film": {"M's_neighbours_Å": "O 1.96, O 1.98, O 2.00, O 2.07, O 2.33, O 2.52", "X's_neighbours_Å": "Si 1.64, Hf 2.00", "angles_at_X_from_M_degrees": [164], "distances_Å": {"M–X": 2.0}, "Bader_charges": {"M": 2.65, "X": -1.49}, "gap_at_Γ_eV": {"r²SCAN+rVV10": 4.79, "PBE0-D3(BJ)": 6.72}}, "before the top": {"distances_Å": {"M–X": 2.02, "M–Y": 3.15, "Y–H": 1.35, "X–H": 2.94}, "Bader_charges": {"M": 2.66, "X": -1.5, "Y": -0.28, "H": 0.08}, "Y's_neighbours_Å": "H 1.35, H 1.40, Hf 2.72, Hf 3.15", "other_bonds_changed": {"made": {"Hf–S(Y)": 1}}, "gap_at_Γ_eV": {"r²SCAN+rVV10": 4.8, "PBE0-D3(BJ)": 6.64}}, "top": {"distances_Å": {"M–X": 2.15, "M–Y": 3.16, "Y–H": 1.5, "X–H": 1.35}, "Bader_charges": {"M": 2.65, "X": -1.46, "Y": -0.51, "H": 0.39}, "other_bonds_changed": {"made": {"Hf–S(Y)": 1}}, "gap_at_Γ_eV": {"r²SCAN+rVV10": 4.47, "PBE0-D3(BJ)": 6.19}}, "products": {"distances_Å": {"M–X": 2.4, "M–Y": 2.78, "Y–H": 3.21, "X–H": 0.98}, "Bader_charges": {"M": 2.62, "X": -1.46, "Y": -0.53, "H": 0.65}, "Y's_neighbours_Å": "H 1.34, Hf 2.78, Hf 2.82, Hf 3.00", "other_bonds_changed": {"made": {"Hf–S(Y)": 2}}, "gap_at_Γ_eV": {"r²SCAN+rVV10": 4.11, "PBE0-D3(BJ)": 5.81}}, "atoms_about_M_at_the_top_Å": "Hf(M) 0.00 0.00 0.00; O 1.63 1.08 -0.11; O -0.86 1.21 1.29; O -1.89 -0.41 -0.69; O(X) 1.07 -1.72 0.71; O -0.54 1.45 -1.70; H(H) 0.03 -2.01 1.52; O 0.48 -1.05 -2.26; S(Y) -1.29 -1.86 2.20; H -1.06 -1.08 3.28; Si 2.19 -2.76 1.40; O 2.45 -2.18 2.88; O 3.60 -2.68 0.52; O -2.51 -3.74 0.60; O 1.72 -4.27 1.45; Hf -3.54 -3.27 2.36", "rates": {"25 °C": {"log10_prefactor_per_s": 14.1, "log10_rate_once_there_per_s": 1.9, "log10_rate_at_1_bar_per_s": 1.9, "its_range_over_the_methods": [1.6, 1.9], "free_energy_of_reaction_eV": 0.01}, "400 °C": {"log10_prefactor_per_s": 13.5, "log10_rate_once_there_per_s": 8.1, "log10_rate_at_1_bar_per_s": 6.9, "its_range_over_the_methods": [3.9, 7.0], "free_energy_of_reaction_eV": 0.64}, "900 °C": {"log10_prefactor_per_s": 13.4, "log10_rate_once_there_per_s": 10.3, "log10_rate_at_1_bar_per_s": 6.0, "its_range_over_the_methods": [4.3, 6.1], "free_energy_of_reaction_eV": 1.45}}}, "doubts": ["Some of these results are doubtful; see the notes after them."], "notes_on_the_results": {"doubts": ["The path's own end is only 0.15 eV under its top, so the way on to the products' lowest form may pass higher."]}}], "run_times": ["r²SCAN+rVV10 relaxation of the film alone, in VASP, 3 runs (108 atoms): 361 to 947 s each on 16 vCPUs (AMD EPYC).", "a search for the reaction's paths with the learned potential PET-MAD and D3(BJ), 3 runs (111 atoms): 4,472 to 6,304 s each on 8 vCPUs (Intel Xeon).", "r²SCAN+rVV10 search for the saddle and its two sides, in VASP, with the learned potential PET-MAD choosing the steps, 6 runs (111 atoms): 1,638 to 8,142 s each on 16 vCPUs (AMD EPYC, Intel Xeon).", "r²SCAN+rVV10 relaxation of the products, in VASP, with the learned potential PET-MAD choosing the steps, 7 runs (111 atoms): 313 to 755 s each on 16 vCPUs (AMD EPYC, Intel Xeon).", "r²SCAN+rVV10 relaxation of the film once the gas is taken out, in VASP, with the learned potential PET-MAD choosing the steps, 8 runs (108 atoms): 302 to 957 s each on 16 vCPUs (AMD EPYC, Intel Xeon).", "a search for the molecule's other poses with the learned potential PET-MAD and D3(BJ), 6 runs (111 atoms): 71 to 134 s each on 4 vCPUs (AMD EPYC).", "single points in r²SCAN+rVV10, then rev-vdW-DF2, then r²SCAN, then PBE0-D3(BJ), in VASP, 22 runs (3 to 111 atoms): 213 to 3,672 s each on 16 vCPUs (AMD EPYC, Intel Xeon).", "r²SCAN+rVV10 vibrations of the reacting atoms, by finite differences, in VASP, 24 runs (108 to 111 atoms): 891 to 5,117 s each on 16 vCPUs (AMD EPYC, Intel Xeon).", "r²SCAN+rVV10 single points with no spin, opposed spins and as a triplet, in VASP, 12 runs (111 atoms): 853 to 2,741 s each on 16 vCPUs (AMD EPYC, Intel Xeon).", "r²SCAN+rVV10 relaxation of the intact molecule, in VASP, with the learned potential PET-MAD choosing the steps (111 atoms): 120 s on 16 vCPUs (AMD EPYC).", "r²SCAN+rVV10 relaxation and vibrations of the free gas, in VASP (3 atoms): 383 s on 16 vCPUs (AMD EPYC)."]}